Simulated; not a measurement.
{"formula": "VMn", "space_group": "Pm-3m", "property": "surface energy and work function", "of": {"face": "(1 1 1)", "termination": "half a plane of Mn, with V at 0.86 Å beneath it as cut"}, "method": {"name": "r²SCAN on a slab", "program": "dft", "known_error": "In our r²SCAN tests on four faces of Fe and Ni, work functions were 0.25 to 1.0 eV too low, and Fe's mean surface energy matched measurement; other magnets' are untested."}, "notes": ["The slab was started in the crystal's magnetic order, and no other was tried at the face.", "The surface stress is rough: in our test on one face of a metal, it went from 0.8 to 1.9 N/m with the mesh and the thickness.", "The moments are sizes, for each element's outermost atoms, however deep those lie. Each is within a sphere whose radius is about 0.4 of its atom's shortest bond, so a change in that bond at the face changes the value by that alone.", "The cut leaves half of one plane on each side, and a face that ends in a whole plane can have very different values.", "The cut breaks 39.1 V–Mn (2.58 Å), 19.6 Mn–Mn (2.97 Å) and 19.6 V–V (2.97 Å) bonds per nm², for the two new faces together.", "The slab is bare and stoichiometric. A learned potential (PET-OMat) chose its cut and starting positions, from which r²SCAN relaxed it. A reconstruction may have been missed, and no other thickness was tried.", "The remaining notes are on the crystal's structure and ground state.", "r²SCAN can give a metal moments that are too large, or that the real one lacks, and can choose the wrong order.", "r²SCAN's large moments on V made several metals' volumes over 5% too large in our tests."], "caution": "The crystal's structure or ground state is in some doubt; see the notes after the results.", "values": {"surface_energy_J_per_m2": 2.46, "work_function_eV": 3.9, "tensile_surface_stress_averaged_over_directions_N_per_m": 0.7, "outer_atoms_move_out_from_slab_middle_A": {"Mn": -0.09}, "moment_within_spheres_of_topmost_atoms_μB": {"Mn": 3.74, "V": 2.37}, "their_moment_within_spheres_in_the_crystal_μB": {"Mn": 2.62, "V": 1.96}}, "structure": {"cell": {"a": 2.975}, "sites": [["V", "1a", 0, 0, 0], ["Mn", "1b", 0.5, 0.5, 0.5]], "relaxed_in": "r²SCAN", "starting_structure": "a measured one from the Crystallography Open Database", "slab": {"atoms": 28, "thickness_A": 12.0, "surface_cell": {"a": 4.21, "b": 7.29, "gamma": 90.0}}}, "ground_state": {"method": "r²SCAN", "program": "dft", "energy_above_hull_meV_per_atom": 0, "magnetic_order": "ferrimagnetic"}, "notes_on_the_results": {"notes": ["Another cut of this face gives 2.6 J/m², as the mean of its two sides.", "The remaining notes are on the crystal's structure and ground state.", "Its volume ends 8% larger than in the measured structure from which it began, which is beyond the usual error.", "Learned potentials relaxed some other structures of this formula and put them higher, and DFT didn't calculate them, so one may still be lower."]}, "run_times": {"this_property": ["The learned potential PET-OMat, first guess at the structure, which DFT may not use (2 atoms): 17 s on 4 vCPUs (Intel Xeon).", "The learned potential PET-OMat, screening and relaxations of candidate slabs, 3 runs (at most 96 atoms): from 16 s (1 face) to 42 s (7 faces) on 16 vCPUs, summing to 77 s.", "r²SCAN relaxation in a fixed cell (14 atoms, 117 k-points, spin-polarised, cell with vacuum, 5 steps): 4 s on one H100 GPU.", "r²SCAN single point (14 atoms, 247 k-points, spin-polarised, cell with vacuum): 37 s on 16 vCPUs (AMD EPYC).", "r²SCAN single point, 3 runs (2 atoms, spin-polarised): from 16 s (7,942 k-points) to 70 s (6,422 k-points) on 4 vCPUs, summing to 2.4 min.", "r²SCAN relaxation in a fixed cell, 3 runs (spin-polarised, cell with vacuum): from 24 s (10 atoms, 169 k-points, 4 steps) to 52 s (28 atoms, 45 k-points, 5 steps) on 16 vCPUs (AMD EPYC), summing to 1.7 min.", "r²SCAN single point, 3 runs (spin-polarised, cell with vacuum): from 28 s (14 atoms, 169 k-points) to 80 s (28 atoms, 104 k-points) on 16 vCPUs (AMD EPYC), summing to 2.3 min.", "r²SCAN single point (4 atoms, 3,952 k-points, spin-polarised): 1.8 min on 4 vCPUs (AMD EPYC).", "Together these used 1.9 vCPU-hours and 4 s of an H100.", "These runs were for 4 cuts of its faces together."]}}